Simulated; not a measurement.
{"film": "amorphous Ga–Zn oxide (Ga:Zn = 2:1)", "defect": "one F in place of an O", "series": "F atoms in place of O in amorphous Ga–Zn oxide (Ga:Zn = 2:1), from site to site", "method": "Plane-wave PAW DFT in our DFT code, at the one k-point (¼, ¼, ¼) and at the film's own fixed lattice. r²SCAN found the structures, with the middle of a smooth cutoff at 330 eV in the searches and then at 540 eV. HSE06, DD-PBE0 and HISS are single points at those structures, at 510 eV. DD-PBE0 has 1/ε∞ = 0.313 of exact exchange, by the film's calculated ε∞, and HISS is a double range-separated hybrid. An even number of electrons was relaxed without spin, and then tested for a lower magnetic state in r²SCAN, but not in the hybrids. \"HSE06, relaxed\" is no single point, but has each structure converged again in HSE06. At each charge DFT relaxed starting structures about the site. Where a first round of those gave a form of the wanted sort, with an even number of electrons, a learned potential proposed more. The lowest form of that sort was taken, which needn't be the lowest in the cell. Where hops were searched, it then settled, step by step, into any lower minimum that it reaches with its charge kept, either over less than 0.2 eV or, if that minimum is no hop away, by a way no higher than its lowest hop. The film wasn't annealed about it. At +1 it's the ion F⁻ at the chosen O's site, or within 2.5 Å of it. At −1, r²SCAN searched for a form that traps two further electrons on metals, of which one lies within 4.2 Å of that site or of the ion. Where there is none, or the level (+1/−1) lies over the conduction edge, it's a shallow donor as far as this search shows, and any such trap is at most metastable. Its starts had the ion at or beside its site, so that form and level are for an ion that has had no time to diffuse away. Parting into a neutral vacancy and a distant ion is often lower, and is estimated apart, where both were calculated. That adds the vacancy's formation energy to that of the added ion that is its cell's lowest in r²SCAN, with no interaction or barrier. Charge 0 wasn't searched, since all three traps of one electron that we tested gave it to the band in a larger cell. A formation energy has the Fermi level at the same method's conduction edge, counts F from ½F₂ and O from ½O₂ at rest, and has Kumagai and Oba's correction for a charge's images. A level (q/q′) is the Fermi level at which those charges' lowest forms tie. Unless they say otherwise, levels are counted from the same method's conduction edge in the perfect cell, with its atoms at rest, so a positive one is in the band. The valence edge is that cell's highest filled level, and a level under it means that the holes would rather be in the band. Two charges' forms may lie at different places, and what is calculated from both then includes the energy of that move. The edges are from a 2×2×2 mesh through Γ. Electrons that spread over more than a quarter of the atoms are the band's, and give no value. Atoms' charges and spins, lengths and harmonic wavenumbers are r²SCAN's, the last with all but the defect's own atoms held. A free energy adds the ideal gases, those atoms' modes and an O₂'s spin states, less the chosen O's three modes for each O of the film that those atoms include or replace, and no other change in the film's vibrations or edges. To see whether the glass itself had relaxed, each of r²SCAN's forms was undone and relaxed, which can miss a gain. A form one hop away wasn't, and may include one. It's the end of a hop that was recorded, and others may end lower. In, Ga and Zn count as bonded to O, F or N within 2.65, 2.35 and 2.5 Å, and to Cl within 0.35 more. Two anions are bonded within 2.1 Å, or 2.3 with Cl. A metal's count of O leaves out an added O₂. Its bond to O is broken or made if it passes that length by 0.15 Å on both sides. Coordinates are in Å from the middle of the defect's anions, or from the O that has most of a lone hole, as are a form's distances to the chosen site and to other forms. The film's change leaves out any atom that is added or taken out, with its bonds.", "film's_making": "The film is modelled by 8 cubic, periodic and stoichiometric cells of 168 atoms, with no surface and no hydrogen of their own. A learned potential cooled each from a melt, at 10 K/ps from 1,900 to 700 K, at no pressure. r²SCAN relaxed the cells to zero pressure, though a cube keeps a shear stress of about 1 GPa, and aged them: it put a vacancy (neutral, and +2) or a proton at each O, or a hydride beside each metal atom, relaxed, undid that and relaxed again, and kept any form that was over 0.04 eV lower with no O–O or metal–metal bond. A wider search can still find lower ones. A sputtered or ALD film isn't made so, and its structure may differ.", "known_errors": "At 30 sites of ten such defects in three compositions, r²SCAN's search was repeated with up to twice the starts and other random shakes. Of their 55 forms, 51 kept their energy within 0.05 eV. The other four differed by 0.3 to 0.5 eV (20 to 35% of r²SCAN's mean gap), two each way, so a search can miss a lower form. The two that fell were among the five traps beside F or Cl, so the level (+1/−1) may well be too high, there by 0.15 eV. In cells four times as large, relaxed again in r²SCAN at the lower cutoff and with no new search, 55 formation energies moved by 0.13 eV, and 39 levels by 0.12 (root mean squares; both about 9% of that gap). Those of charged added O, of two holes and of two trapped electrons moved by up to 0.5. At the same structures, 16 r²SCAN levels differed in VASP by 0.04 eV, and 47 formation energies by 0.08 (root mean squares; 3 and 6% of that gap). From each method's conduction edge, 27 two-electron levels of added O, and of N, F or Cl in an O's place, lay on average 0.60 eV higher in r²SCAN than in the RPA with G₀W₀'s edge, and 0.42 higher in HSE06 (20 and 14% of G₀W₀'s gap). DD-PBE0's and HISS's differed from the RPA's by 2 and 4% of it (root mean squares).", "lab_check": "No energy or level of this defect in an amorphous film was compared with a measurement, so those and their trends with composition are unchecked. In crystals, the enthalpies of making ZnF₂ and GaF₃ from their metals' oxides and F₂, with O₂ given off, were compared with measured ones, at 298 K and with r²SCAN's harmonic modes. HSE06's were 2.5% off (0.05 eV for each F; a root mean square), within our bar of 0.2 eV, r²SCAN's and DD-PBE0's 3%, and HISS's 6%. In crystalline In₂O₃ and ZnO, r²SCAN's search found no form that traps further electrons. That agrees with measured films of In₂O₃ and (Mg,Zn)O, in which F is a shallow donor, though most of their F gives no carrier. HSE06's gap of amorphous InGaZnO₄ is 21% under measured ones, and DD-PBE0's and HISS's are 8 to 9% over.", "cell": {"atoms": "Ga48 Zn24 O96", "side_Å": 12.84, "film's_density_g/cm³": 5.08}, "site": "cell 6, site 79 (Ga3), an O that was chosen at random, apart from its cell's others", "that_O_in_the_perfect_film": {"its_metals_(and_how_many_O_each_has)": "Ga at 1.87 Å (4 O), Ga at 1.90 Å (4 O), Ga at 1.94 Å (4 O)", "Bader_charge_e": -1.31, "electron's_potential_energy_over_the_mean_at_O_eV": -0.77, "atoms_within_3.5_Å_of_it_xyz": "O 0.00 0.00 0.00; Ga 0.23 1.78 -0.54; Ga 1.59 -0.95 -0.40; Ga -0.93 -0.46 1.63; O 0.58 -0.93 2.51; O 1.97 1.70 -1.07; O 2.80 -0.63 0.95; O 0.13 2.91 0.94; O -2.26 -1.66 1.26; O -3.05 0.58 -0.57; O -1.61 -2.00 -1.86; O -0.95 2.48 -1.72; O -1.59 1.03 2.61; O 2.35 -0.71 -2.15; Zn -2.96 -1.44 -0.59; O 1.74 -2.75 -0.81; Ga 1.88 0.38 2.91"}, "cell's_gap_eV": {"r²SCAN": 2.04, "HSE06": 3.28, "DD-PBE0": 4.63, "HISS": 4.24, "HSE06, relaxed": 3.31}, "calculated_static_permittivity_in_the_correction": 10.4, "charges": [{"charge": "+1", "starting_structures": "24", "it_is": "a fluoride ion", "its_anions": [{"atom": "F", "its_metals_(and_how_many_O_each_has)": "Ga at 1.91 Å (3 O), Ga at 1.94 Å (3 O)", "Bader_charge_e": -0.77}], "from_the_chosen_site_Å": 0.31, "film's_change": {"furthest_move": "Ga by 0.78 Å", "move_over_0.5_Å": "1 Ga", "bonds_made": "1 Ga–O"}, "atoms_within_3.5_Å_xyz": "F 0.00 0.00 0.00; Ga 1.64 -0.96 -0.20; Ga 0.21 1.90 -0.32; O 1.93 1.65 -0.77; O 0.40 -0.85 2.71; O 2.66 -0.60 1.23; Ga -1.39 -0.65 2.60; O -1.01 2.45 -1.51; O -1.72 -1.98 -1.56; O 0.05 2.85 1.25; O 2.34 -0.71 -1.94; O -3.14 0.58 -0.25; O 1.63 -2.74 -0.62; O -2.43 -1.72 1.57; Zn -3.05 -1.42 -0.28", "its_own_atoms'_wavenumbers_cm⁻¹": [396, 366, 181], "formation_energy_eV": {"r²SCAN": 0.5, "HSE06": 0.81, "DD-PBE0": 1.36, "HISS": 1.25, "HSE06, relaxed": 0.83}, "of_which_the_images'_correction_in_r²SCAN_eV": 0.12, "to_add_for_a_free_energy_eV": {"against": "1 bar of F₂ and 0.2 bar of O₂", "100 °C": -0.07, "250 °C": -0.09, "400 °C": -0.12}}, {"charge": "−1", "starting_structures": "51, of which 7 shared their charge with a band, or had no bond to hold it", "it_is": "a fluoride ion, with two electrons trapped near it", "its_anions": [{"atom": "F", "its_metals_(and_how_many_O_each_has)": "Ga at 1.80 Å (3 O), Ga at 2.17 Å (3 O)", "Bader_charge_e": -0.78}], "trapped_electrons": {"of_the_highest_filled_level": "Ga with 3 O has 21% (and gains 0.67 e), Ga with 3 O has 17% (and gains 0.50 e)", "closest_of_those_metals": "Ga–Ga at 2.55 Å, against 3.33 in the perfect film"}, "from_the_chosen_site_Å": 1.41, "film's_change": {"furthest_move": "O by 0.64 Å", "move_over_0.5_Å": "1 O", "bonds_made": "1 Ga–O"}, "atoms_within_3.5_Å_xyz": "F 0.00 0.00 0.00; Ga 1.77 0.14 -0.26; Ga -0.97 1.16 1.55; O -1.95 -0.62 -1.76; O 0.42 0.61 2.64; O 2.19 -1.60 -0.65; O -2.40 -0.05 1.44; Ga -0.15 2.96 -0.06; O 2.74 0.71 1.14; O 2.25 0.54 -2.05; Zn -3.15 -0.03 -0.39; O -0.51 -3.15 -0.63; Ga -1.47 -2.36 -1.93; O 1.60 2.89 -0.81", "its_own_atoms'_wavenumbers_cm⁻¹": [523, 267, 140], "trapped_electrons'_Kohn–Sham_level_from_the_conduction_edge_eV": {"r²SCAN": -1.33, "HSE06": -2.13, "DD-PBE0": -3.33, "HISS": -2.79, "HSE06, relaxed": -2.11}, "formation_energy_eV": {"r²SCAN": 0.78, "HSE06": 0.53, "DD-PBE0": 0.0, "HISS": 0.3, "HSE06, relaxed": 0.51}, "of_which_the_images'_correction_in_r²SCAN_eV": 0.12, "to_add_for_a_free_energy_eV": {"against": "1 bar of F₂ and 0.2 bar of O₂", "100 °C": -0.07}}], "between_the_charges'_forms_in_r²SCAN_Å": {"+1 and −1": 1.4}, "levels_from_the_conduction_edge_eV": {"(+1/−1)": {"r²SCAN": 0.14, "HSE06": -0.14, "DD-PBE0": -0.68, "HISS": -0.48, "HSE06, relaxed": -0.16}}, "stablest_of_these_charges_at_the_conduction_edge,_before_any_hop": {"r²SCAN": "+1", "HSE06": "−1", "DD-PBE0": "−1", "HISS": "−1", "HSE06, relaxed": "−1"}, "those_methods_agree_on_it": false, "formation_energy_of_this_site's_bare_vacancy,_before_any_settling_elsewhere,_by_charge_eV": {"+2": {"r²SCAN": 5.1, "HSE06": 5.56, "DD-PBE0": 6.81, "HISS": 6.8, "HSE06, relaxed": 5.59}, "0": {"r²SCAN": 4.32, "HSE06": 4.23, "DD-PBE0": 4.4, "HISS": 4.76, "HSE06, relaxed": 4.23}}, "energy_of_filling_it_from_½F₂,_with_electrons_at_the_conduction_edge_eV": {"from charge 0 to +1": {"r²SCAN": -3.81, "HSE06": -3.42, "DD-PBE0": -3.04, "HISS": -3.51, "HSE06, relaxed": -3.4}, "from charge +2 to +1": {"r²SCAN": -4.6, "HSE06": -4.74, "DD-PBE0": -5.45, "HISS": -5.55, "HSE06, relaxed": -4.76}}, "if_it_parts_into_that_vacancy_and_a_distant_ion": {"added_ions_compared_in_this_cell": 2, "formation_energy_of_the_lowest_at_−1_eV": {"r²SCAN": -3.38, "HSE06": -3.41, "DD-PBE0": -4.06, "HISS": -4.05, "HSE06, relaxed": -3.43}, "its_sum_with_the_neutral_vacancy's_eV": {"r²SCAN": 0.93, "HSE06": 0.82, "DD-PBE0": 0.34, "HISS": 0.71, "HSE06, relaxed": 0.8}, "that_sum_over_the_searched_form_at_−1_eV": {"r²SCAN": 0.15, "HSE06": 0.29, "DD-PBE0": 0.35, "HISS": 0.42, "HSE06, relaxed": 0.3}, "level_(+1/−1)_with_that_sum,_from_the_conduction_edge_eV": {"r²SCAN": 0.22, "HSE06": 0.0, "DD-PBE0": -0.51, "HISS": -0.27, "HSE06, relaxed": -0.01}}, "notes": ["In r²SCAN it's a shallow donor here, unless the ion can leave its site behind, and this form at −1 is at most metastable."], "note_on_the_runs": "A run of rough relaxations has up to four, with the time of all and the steps of the longest.", "run_times": ["rough r²SCAN relaxations of a search, in our DFT code, 25 runs (168 atoms): 83 to 1,754 s each on 4 vCPUs (AMD EPYC, Intel Xeon).", "relaxations with a learned potential, and not DFT, 2 runs (168 atoms): 5 to 6 s each on one shared H100.", "r²SCAN relaxation and single point, in our DFT code, 3 runs (168 atoms): 179 to 214 s each on 8 vCPUs (AMD EPYC).", "single points in HSE06, DD-PBE0, HISS, with the search for lower states, in our DFT code, 3 runs (168 atoms): 37 to 45 s each on one H100.", "HSE06 relaxation and single point, in our DFT code, 3 runs (168 atoms): 21 to 24 s each on one H100.", "r²SCAN force constants by finite differences, in our DFT code, 3 runs (168 atoms): 172 to 398 s each on 8 vCPUs (AMD EPYC, Intel Xeon).", "the molecule F₂ in each method, with its modes, in our DFT code (2 atoms): 292 s on 8 vCPUs (AMD EPYC).", "the molecule O₂ in each method, in our DFT code (2 atoms): 43 s on one H200.", "single points in r²SCAN, HSE06, DD-PBE0, HISS, with the search for lower states, in our DFT code (168 atoms): 120 s on one H100.", "single points in HSE06, with the search for lower states, in our DFT code (168 atoms): 36 s on one H100."]}